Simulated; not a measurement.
{"formula": "BiAlIrO6", "space_group": "P-31c", "property": "phonon spectrum", "method": {"name": "harmonic phonons by finite displacements in r²SCAN", "program": "The DFT code for the forces and phonopy 4.13 for the interpolation, with our own scripts for the force constants and sums", "known_error": "In our tests on crystals that r²SCAN makes magnetic metals, the highest optical frequency at Γ, without any longitudinal shift, was typically 4% from the measured one and at worst 19% (12 crystals), but it gave a stable ferromagnet (hcp Co) a large imaginary mode in two programs."}, "notes": ["The force constants are from frozen waves at 6 distinct wavevectors, on a superlattice that is at least 10 Å across.", "Its magnetic state has less symmetry than its space group, as has any distortion that comes with it, which can split modes, and where it makes two kinds of one named point, the softer is listed.", "The sums over the modes are given whether or not the crystal survives to each temperature, and leave out anharmonicity, thermal expansion and the spins' part.", "The k-points can move a metal's low modes far: in our tests a denser mesh raised one by half in one metal, and made a large imaginary one real in another.", "The spectrum is that of this magnetic state, and weak moments that the real metal lacks could hide an instability.", "An instability that the Fermi surface causes between the calculated wavevectors could be missed, as could a weak one to a uniform strain.", "The Debye temperature is that of a Debye spectrum with the same mean frequency, and can lie far from the usual one, which rests on the sound waves.", "The dispersion's lines are in the reciprocal axes of the conventional cell, and run from Γ up to the wave that doubles the primitive cell. A point with * is interpolated, which is least sure for the lowest branches, and can make a real mode imaginary. The moments make some equivalent directions unlike. Each line is only one of those, and its indices don't say which. Without the LO–TO splitting, its longitudinal modes may be too low at ζ = 0, and any interpolated point is less sure.", "The vibrations are calculated without spin–orbit coupling, which can shift them with such heavy atoms.", "The remaining notes are on the crystal's structure and ground state.", "The magnetic orders were compared without spin–orbit coupling, which is strong on Ir, and can change which is lowest.", "r²SCAN can choose the wrong magnetic order, or give one to a crystal that really has none."], "caution": "Some of these results are doubtful; see the notes after them.", "values": {"has_imaginary_modes": false, "highest_frequency_cm-1": 702, "optical_frequencies_at_gamma_cm-1": [77, 77, 94, 94, 95, 108, 112, 113, 125, 196, 205, 218, 220, 227, 241, 253, 300, 303, 304, 315, 326, 327, 354, 367, 369, 395, 396, 426, 428, 461, 465, 510, 514, 514, 528, 534, 535, 551, 555, 590, 590, 593, 597, 599, 601, 605, 654, 657, 676, 693, 699], "frequencies_at_zone_boundary_cm-1": {"M": [48, 68, 73, 74, 83, 88, 91, 97, 105, 123, 152, 173, 173, 175, 225, 234, 244, 248, 279, 286, 292, 296, 309, 323, 337, 346, 358, 370, 371, 387, 446, 450, 460, 466, 498, 512, 531, 536, 548, 552, 563, 577, 577, 598, 601, 604, 616, 623, 626, 641, 665, 667, 681, 693], "A": [49, 49, 49, 49, 69, 69, 107, 107, 107, 107, 132, 132, 216, 216, 227, 227, 234, 234, 265, 265, 315, 315, 317, 317, 342, 342, 383, 383, 384, 384, 443, 443, 446, 446, 521, 521, 523, 523, 526, 526, 561, 561, 563, 563, 595, 595, 637, 637, 640, 640, 650, 650, 698, 698], "L": [71, 72, 76, 77, 80, 81, 89, 90, 117, 117, 164, 164, 175, 175, 225, 226, 251, 254, 288, 290, 294, 295, 319, 319, 332, 336, 370, 373, 375, 376, 453, 454, 458, 458, 512, 513, 521, 523, 558, 560, 565, 570, 577, 577, 594, 595, 619, 620, 647, 648, 670, 671, 681, 681]}, "dispersion_cm-1": {"(ζ, 0, 0)": {"ζ = 0": [0, 0, 0, 77, 77, 94, 94, 95, 108, 112, 113, 125, 196, 205, 218, 220, 227, 241, 253, 300, 303, 304, 315, 326, 327, 354, 367, 369, 395, 396, 426, 428, 461, 465, 510, 514, 514, 528, 534, 535, 551, 555, 590, 590, 593, 597, 599, 601, 605, 654, 657, 676, 693, 699], "ζ = 1/4*": [45, 60, 66, 79, 84, 88, 99, 101, 105, 113, 135, 140, 185, 193, 219, 223, 237, 241, 275, 291, 293, 310, 316, 331, 335, 349, 358, 362, 378, 391, 447, 450, 454, 458, 504, 518, 523, 534, 541, 553, 555, 559, 571, 582, 590, 596, 612, 620, 625, 642, 655, 676, 692, 699], "ζ = 1/2": [48, 68, 73, 74, 83, 88, 91, 97, 105, 123, 152, 173, 173, 175, 225, 234, 244, 248, 279, 286, 292, 296, 309, 323, 337, 346, 358, 370, 371, 387, 446, 450, 460, 466, 498, 512, 531, 536, 548, 552, 563, 577, 577, 598, 601, 604, 616, 623, 626, 641, 665, 667, 681, 693]}, "(ζ, ζ, 0)": {"ζ = 0": [0, 0, 0, 77, 77, 94, 94, 95, 108, 112, 113, 125, 196, 205, 218, 220, 227, 241, 253, 300, 303, 304, 315, 326, 327, 354, 367, 369, 395, 396, 426, 428, 461, 465, 510, 514, 514, 528, 534, 535, 551, 555, 590, 590, 593, 597, 599, 601, 605, 654, 657, 676, 693, 699], "ζ = 1/3*": [69, 69, 79, 82, 82, 84, 101, 104, 135, 144, 147, 150, 179, 184, 211, 211, 242, 243, 281, 284, 305, 308, 311, 320, 322, 351, 366, 368, 374, 377, 442, 447, 466, 470, 509, 512, 524, 526, 545, 546, 569, 575, 576, 577, 598, 600, 607, 614, 658, 660, 667, 670, 683, 683], "ζ = 1/2": [48, 68, 73, 74, 83, 88, 91, 97, 105, 123, 152, 173, 173, 175, 225, 234, 244, 248, 279, 286, 292, 296, 309, 323, 337, 346, 358, 370, 371, 387, 446, 450, 460, 466, 498, 512, 531, 536, 548, 552, 563, 577, 577, 598, 601, 604, 616, 623, 626, 641, 665, 667, 681, 693]}, "(0, 0, ζ)": {"ζ = 0": [0, 0, 0, 77, 77, 94, 94, 95, 108, 112, 113, 125, 196, 205, 218, 220, 227, 241, 253, 300, 303, 304, 315, 326, 327, 354, 367, 369, 395, 396, 426, 428, 461, 465, 510, 514, 514, 528, 534, 535, 551, 555, 590, 590, 593, 597, 599, 601, 605, 654, 657, 676, 693, 699], "ζ = 1/4*": [26, 26, 38, 67, 68, 93, 100, 100, 111, 111, 117, 132, 206, 214, 223, 224, 231, 237, 247, 288, 305, 308, 323, 324, 329, 351, 372, 374, 392, 393, 430, 433, 456, 459, 515, 516, 518, 528, 530, 531, 554, 557, 574, 574, 594, 595, 618, 620, 620, 650, 652, 672, 694, 700], "ζ = 1/2": [49, 49, 49, 49, 69, 69, 107, 107, 107, 107, 132, 132, 216, 216, 227, 227, 234, 234, 265, 265, 315, 315, 317, 317, 342, 342, 383, 383, 384, 384, 443, 443, 446, 446, 521, 521, 523, 523, 526, 526, 561, 561, 563, 563, 595, 595, 637, 637, 640, 640, 650, 650, 698, 698]}}, "density_of_states": {"bin_width_cm-1": 40, "percent_of_modes": [0, 7, 10, 4, 4, 5, 5, 7, 6, 7, 1, 7, 4, 8, 9, 6, 6, 4]}, "mean_frequency_cm-1": 373, "mean_frequency_by_element_cm-1": {"Bi": 88, "Al": 389, "Ir": 201, "O": 446}, "debye_temperature_of_the_mean_frequency_K": 715, "widest_gap_cm-1": 30, "branch_groups": [{"branches": 30, "range_cm-1": [0, 396], "kinetic_energy_percent": {"O": 51, "Bi": 20, "Ir": 18, "Al": 12}}, {"branches": 4, "range_cm-1": [426, 470], "kinetic_energy_percent": {"O": 83, "Al": 14}}, {"branches": 20, "range_cm-1": [497, 702], "kinetic_energy_percent": {"O": 88}}], "zero_point_energy_meV_per_atom": 69.3, "vibrational_free_energy_meV_per_atom": {"50 K": 69, "100 K": 67, "200 K": 58, "298 K": 41, "600 K": -44, "1000 K": -213}, "vibrational_entropy_J_per_K_mol_atoms": {"50 K": 1.8, "100 K": 5.4, "200 K": 12.8, "298 K": 19.4, "600 K": 34.1, "1000 K": 46.2}, "isochoric_heat_capacity_J_per_K_mol_atoms": {"50 K": 3.4, "100 K": 7.4, "200 K": 14.4, "298 K": 18.6, "600 K": 23.0, "1000 K": 24.2}, "isochoric_specific_heat_at_298_K_J_per_g_K": 0.319, "mean_on_site_force_constant_N_per_m": {"Bi": 120, "Al": 271, "Ir": 747, "O": 215}, "rms_displacement_along_one_axis_at_298_K_Å": {"Bi": 0.079, "Al": 0.069, "Ir": 0.059, "O": 0.082}, "rms_displacement_along_one_axis_at_0_K_Å": {"Bi": 0.032, "Al": 0.045, "Ir": 0.026, "O": 0.055}, "rms_displacement_by_axis_at_298_K_Å": {"Bi": {"c": 0.078, "perpendicular to c": 0.079}, "Al": {"c": 0.08, "perpendicular to c": 0.063}, "Ir": {"c": 0.07, "perpendicular to c": 0.052}, "O": {"c": 0.09, "perpendicular to c": 0.078}}}, "structure": {"cell": {"a": 5.059, "c": 9.834}, "sites": [["Bi", "2b", 0, 0, 0], ["Al", "2c", "1/3", "2/3", 0.25], ["Ir", "2d", "2/3", "1/3", 0.25], ["O", "12i", 0.0043, 0.3724, 0.1434]], "relaxed_in": "r²SCAN", "starting_structure": "a calculated one from the Alexandria database"}, "ground_state": {"method": "r²SCAN", "program": "dft", "energy_above_hull_meV_per_atom": 24, "magnetic_order": "antiferromagnetic"}, "notes_on_the_results": {"notes": ["With so small a gap the electrons are smeared by 0.15 eV, as a metal's are, which can put some of them across it.", "The band gap in r²SCAN is too small for Born charges, so the LO–TO splitting is left out near Γ, and the top of each band of modes may be too low. So may the highest frequency, and any gap between the bands may be too wide or not be real.", "The zone's boundary is listed only where a wave doubles the cell. The softest mode there has 62% of its kinetic energy on Bi and 28% on Ir. Bi moves furthest.", "It's calculated as a metal, without LO–TO splitting, so if the real crystal has a gap, the top of each band of modes may be too low.", "The forces are those of its calculated antiferromagnetic order at 0 K.", "The remaining notes are on the crystal's structure and ground state.", "Without a U, the gap in r²SCAN of a compound with moments on an open d shell can be several times too narrow."]}, "run_times": {"this_property": ["r²SCAN single point, 134 runs (spin-polarised): from 30 s (36 atoms, 96 k-points) to 3.5 min (72 atoms, 48 k-points) on 16 vCPUs, summing to 3.7 h.", "phonopy, phonon spectrum and thermal properties from given force constants (18 atoms): 2 s on 4 vCPUs (AMD EPYC).", "phonopy, phonon density of states from given force constants (18 atoms): 2 s on 4 vCPUs (AMD EPYC).", "phonopy, phonon dispersion from given force constants (18 atoms): 2 s on 4 vCPUs (AMD EPYC).", "Together these used 60 vCPU-hours."]}}